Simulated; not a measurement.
{"fragment": "Ta(N(CH3)2)2(NH)", "formula": "TaC4H13N3", "face": "ε-TaN(10-11)", "about": "Part of a network of reactions for the thermal atomic layer deposition of TaN on itself. The slab was cut from the crystal at rev-vdW-DF2's lattice (a = 5.210, c = 2.913 Å), and is 9.2 Å thick, with its lowest 58% of atoms held and N outermost. In rev-vdW-DF2 it had the lowest surface energy of 12 endings with the film's own formula, of 4 low-index faces that aren't polar, each in its smallest cell. In rev-vdW-DF2's tests of this slab with Cl, CO and an adatom, a finer k-mesh than the energies' moved an energy of adsorption by up to 0.02 eV (0.7%), a wider cell (where the site was the same) by 0.006 eV (0.3%), and more held layers by 0.03 eV (1.1%), where the percentages are of those energies' mean size. Vibrations are taken on a rigid slab, so by the reduced mass the stretch of a bond to one of its N, other than H's, can be a quarter or more too low. The film is taken to be this form of the crystal, though it may grow in another, or be amorphous.", "method": "Plane-wave PAW DFT. rev-vdW-DF2 made the structures and vibrations, from starts that learned potentials proposed, and r²SCAN+rVV10, optB88-vdW and RPBE are single points on those structures. optB88-vdW is close kin to rev-vdW-DF2, so their agreement shows little, and RPBE has no dispersion, so it binds large fragments too weakly. A star marks what is adsorbed. Each fragment is alone in its cell on a clean face, where a film that grows is crowded and rough. Energies are electronic, with no zero-point energy unless they say so. The slab is Ta48N48, with its lowest 56 atoms held, in a cell of 1.12 nm² by 27.5 Å, with a dipole correction. Its k-mesh is 2×2 shifted for structures and 3×3 shifted for energies, which are extrapolated from a Gaussian smearing of 0.2 eV. Each energy had a search for lower electronic states. rev-vdW-DF2's also tested for a magnet, and the other methods have spin only where it found one. Free molecules and solids were relaxed in rev-vdW-DF2 too, in cells and meshes of their own, and each method has one cutoff for them and the slab. Atoms count as bonded within 1.22 times the sum of their covalent radii plus 0.1 Å, and hollows of different stacking aren't told apart. Wavenumbers are with the slab held still, so by the reduced mass the stretch of a bond to one of its atoms is too low, by up to about half where that atom is much the lighter.", "search": "The learned potential PET-MAD relaxed 112 starts, which were made by docking it at random sites. It then tried 96 changes to the lowest. Another learned potential relaxed 144 more starts. DFT relaxed 5 of the proposed structures.", "known_errors": ["Against 9 binding energies of H, O and small molecules on Ru, Rh and Ir, derived from measurements, the mean absolute error was 0.33 eV (29% of the mean size) in rev-vdW-DF2, 0.49 (43%) in r²SCAN+rVV10, 0.33 (29%) in optB88-vdW and 0.29 (25%) in RPBE. In rev-vdW-DF2, all of them were too strong. RPBE's error is mostly that of NH₃ and two alkanes, which it binds too weakly or not at all. In rev-vdW-DF2, 7 differences between them of over 0.2 eV (0.61 on average) were 25% off, and 100% had the right sign. So rev-vdW-DF2 missed our pass mark (0.2 eV and 25%, with differences under 50% off and 85% right in sign). Trends between faces are barely tested. No measured case had a halogen, a precursor or a large ligand, or was on Mo or a compound.", "In all 26 whole reactions that were checked against tabulated enthalpies (of metal halides, carbonyls and RuO₄), all four methods put the way from the gaseous precursor to the film too far uphill, by a mean 1.6 to 1.9 eV a molecule (47% to 57% of the mean size). Their spread doesn't show this error, and how it's shared among the steps is unknown.", "A random 75 early fragments were searched again, about three times as hard and from another seed. In rev-vdW-DF2 that found a state over 0.1 eV lower (3% of a mean formation energy) in 6 of them, by at most 0.8 eV. The larger ones among them had had about 50 to 65 starts on PET-MAD, where later ones have 112."], "first_starts_that_became_something_else_on_PET-MAD": {"Ta(N(CH3)2)(NH)* + N(CH3)2*": 2}, "formation_energy_eV": {"reaction": "Ta(solid) + 4 CH4(g) + 3 NH3(g) → Ta(N(CH3)2)2(NH)* + 6 H2(g)", "rev-vdW-DF2": -0.96, "r²SCAN+rVV10": -0.86, "optB88-vdW": -1.35, "RPBE": 1.71, "range": "3.06 eV, 251% of their mean size (0.49 eV without RPBE)", "signs": "differ, but only by RPBE's"}, "in_rev-vdW-DF2": {"bonded": "Ta to 1 N and 4 Ta; N to 1 Ta; N to 2 Ta", "bonds_to_the_slab_Å": {"Ta1–N(s)": [2.14], "Ta1–Ta(s)": [2.77, 3.0, 3.32, 3.39], "N6–Ta(s)": [2.23], "N20–Ta(s)": [2.17, 2.4]}, "own_bonds_Å": {"Ta1–N6": 2.18, "C2–N6": 1.48, "N6–C7": 1.48, "Ta1–N15": 1.99, "C11–N15": 1.46, "N15–C16": 1.45, "Ta1–N20": 2.02}, "bader_charge_e": -0.4, "bader_charges_e": {"Ta1": 1.78, "C2": 0.29, "N6": -1.2, "C7": 0.3, "C11": 0.31, "N15": -1.14, "C16": 0.34, "N20": -1.47}, "work_function_eV": {"clean": 4.28, "with_it": 3.12}, "d_band_centre_of_the_bonded_atoms_when_clean_eV": 0.9, "largest_move_of_a_slab_atom_Å": 0.17, "wavenumbers_cm-1": "54 65 78 95 101 109 146 153 165 181 215 223 243 257 261 273 282 305 317 431 450 485 531 553 682 757 892 925 1016 1038 1058 1070 1090 1111 1127 1139 1198 1240 1376 1383 1405 1408 1410 1413 1424 1427 1432 1436 1441 1457 2849 2869 2873 2883 2903 2934 2936 2939 2939 2948 2995 3022 3307", "poses_and_their_eV_above_it_on_the_structures_mesh": [["Ta to 1 N and 4 Ta; N to 1 Ta; N to 2 Ta", 0.0], ["Ta to 2 N and 4 Ta; N to 1 Ta; N to 2 Ta", 0.39]], "structure_Å": "Ta1 0.00 0.00 1.33; C2 -0.06 -2.79 2.58; H3 -0.48 -3.81 2.63; H4 0.97 -2.86 2.19; H5 -0.03 -2.36 3.60; N6 -0.90 -1.95 1.69; C7 -2.26 -1.91 2.25; H8 -2.92 -1.26 1.66; H9 -2.24 -1.54 3.29; H10 -2.71 -2.92 2.24; C11 1.12 1.58 3.45; H12 1.60 2.55 3.21; H13 0.03 1.74 3.44; H14 1.40 1.29 4.48; N15 1.51 0.54 2.50; C16 2.93 0.29 2.51; H17 3.51 1.21 2.28; H18 3.26 -0.07 3.51; H19 3.18 -0.50 1.78; N20 -1.42 1.39 0.94; H21 -2.11 1.75 1.61; Ta(s) 0.81 0.24 -1.31; Ta(s) -2.63 0.26 -0.79; Ta(s) -0.49 2.74 -0.48; Ta(s) -0.53 -2.34 -0.47; N(s) 1.22 -1.29 0.13"}, "run_times": ["a search for a fragment's poses with the learned potential PET-MAD (117 atoms): 895 s on 16 vCPUs (AMD EPYC).", "relaxations with a learned potential, and not DFT (117 atoms): 39 s on one shared H100.", "rev-vdW-DF2 relaxation of a slab, 6 runs (96 to 117 atoms): 72 to 1,345 s each on 16 vCPUs (AMD EPYC, Intel Xeon).", "rev-vdW-DF2 single point on a slab, with a search for lower electronic states, 3 runs (96 to 117 atoms): 88 to 761 s each on 16 vCPUs (AMD EPYC, Intel Xeon).", "r²SCAN+rVV10 single point on a slab, with a search for lower electronic states, 2 runs (96 to 117 atoms): 280 to 406 s each on 16 vCPUs (AMD EPYC).", "optB88-vdW single point on a slab, with a search for lower electronic states, 2 runs (96 to 117 atoms): 127 to 337 s each on 16 vCPUs (Intel Xeon).", "RPBE single point on a slab, with a search for lower electronic states, 2 runs (96 to 117 atoms): 103 to 192 s each on 16 vCPUs (AMD EPYC, Intel Xeon).", "rev-vdW-DF2 force constants of an adsorbate by finite differences in the DFT code, 4 runs (117 atoms): 732 to 2,714 s each on 16 vCPUs (AMD EPYC, Intel Xeon)."]}